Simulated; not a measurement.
{"formula": "OsAs2", "space_group": "Pnnm", "property": "an insulator's gap by GW with its levels iterated, and r²SCAN's screening held", "method": {"name": "evGW₀, starting from the crystal as relaxed in r²SCAN", "program": "VASP 6.6.1; our DFT code", "as_run": ["evGW₀, by VASP on top of our DFT code's G₀W₀, on the structure that r²SCAN relaxed in our DFT code, without spin–orbit coupling or phonons. The levels in G are iterated, while the orbitals and the screening stay r²SCAN's."], "by_quantity": ["band gap, least direct gap: evGW₀"], "in_general": "The quasiparticle levels are put back into the Green's function until they reproduce themselves, while the orbitals and the screening stay r²SCAN's. That suits s and p semiconductors, and fails where r²SCAN's bands are poor. Spin–orbit coupling and phonons are left out. On nine simple solids it missed measured gaps, with phonons' effect removed, by 0.1 eV on average and 0.4 at worst. Our DFT code calculates the first step and VASP the further cycles. Our own scripts extrapolate the first step in plane waves and k-points, add the cycles' change, and interpolate onto denser bands."}, "notes": ["evGW₀, by VASP on top of our DFT code's G₀W₀, on the structure that r²SCAN relaxed in our DFT code, without spin–orbit coupling or phonons. The levels in G are iterated, while the orbitals and the screening stay r²SCAN's."], "values": {"band_gap_by_evGW₀_in_eV": 1.01, "least_direct_gap_by_evGW₀_in_eV": 1.27}, "structure": {"cell": {"a": 5.42, "b": 6.208, "c": 3.041}, "sites": [["Os", "2a", 0, 0, 0], ["As", "4g", 0.171, 0.3664, 0]], "relaxed_in": "r²SCAN", "starting_structure": "a measured one from the Crystallography Open Database"}, "notes_on_the_results": {"notes": ["Band gap by evGW₀: 1.01 eV, indirect, from a point near k = (0, 0.37, 0.19) to a point near k = (0, 0, 0.21). The least direct gap is 1.27 eV, at a point near k = (0.01, 0.25, 0.22). Here k is in the reciprocal axes of the conventional cell.", "Between the two edge states r²SCAN gives a gap of 0.80 eV, one step of GW from it gives 0.98 and evGW₀ gives 1.01.", "One step keeps only the share Z of the correction, 0.77 at the top and 0.77 at the bottom, and iterating the levels restores part of the rest.", "Convergence: the first step is our DFT code's, extrapolated in its k-mesh and basis, with a remainder that is fitted to higher cutoffs in small cells. What the cycles add to it is VASP's, on 32 k-points with the screening cut off at 100 eV. The numerical error is about ±0.10 eV, its largest part from the first step's extrapolations.", "Spin–orbit coupling narrows r²SCAN's gap by 0.03 eV, which isn't included."], "on_the_method": {"caveats": ["The numerical error is about ±0.10 eV, its largest part from the first step's extrapolations."], "uncertainty_of_the_calculation": {"band gap": "0.1 eV"}}}, "run_times": {"this_calculation": ["Our DFT code, G₀W₀@r²SCAN quasiparticle energies with their ground state, 4 runs (6 atoms): from 4 s (6 k-points, 278 bands, 100 eV screening cutoff) to 14 s (64 k-points, 278 bands, 100 eV screening cutoff) on 4 vCPUs (AMD EPYC), summing to 38 s.", "Our DFT code, G₀W₀@r²SCAN quasiparticle energies with their ground state, 2 runs (6 atoms): 13 s (128 k-points, 278 bands, 100 eV screening cutoff) and 35 s (6 k-points, 1,905 bands, 400 eV screening cutoff) on 16 vCPUs.", "Our DFT code, r²SCAN single point with band energies, 3 runs (6 atoms, 224 k-points): from 4 s (bands at 5 k-points) to 5 s (bands at 2 k-points) on 4 vCPUs (AMD EPYC), summing to 14 s.", "Our DFT code, r²SCAN+SOC single point with band energies (6 atoms, 144 k-points, with a search for the band edges over many further k-points): 5 s on 16 vCPUs (AMD EPYC)."]}}